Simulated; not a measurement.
{"formula": "Mg3AgZn", "space_group": "Cmcm", "property": "orbital make-up of the electronic states", "method": {"name": "r²SCAN, with Löwdin's projections of the states", "program": "our DFT code", "known_error": "In our tests on 61 crystals, our DFT code and VASP agreed within 0.05 eV on a centre and 1 point on a share nine times in ten, but another choice of orbitals often changes a share by 10 to 60% of itself, and typically moves a centre by 0.1 eV, or by 0.3 for an early metal's d and 0.7 for a metal's p."}, "notes": ["Our DFT code projects the states on free atoms' orbitals, made orthogonal by Löwdin's method, and our own script averages over energy, so counts and shares are approximate.", "A shell's centre is the mean energy of the middle 80% of its filled states, over all its element's atoms, and its marks are the means around their 10% and 90% points. Its count includes its share of the bonds, so a formally empty shell has one too.", "In our tests against measurement (in arXiv:1505.05245 and arXiv:2007.11150), r²SCAN put the d states of Zn and Cd 1.6 to 3.2 eV too high.", "Energies are from the Fermi level, and states are counted down to −12 eV, or −17 for Zn 3d. A shell may have gaps between its marks, so its centre is a mean and needn't be a level. Weight in a distant band can pull a mark far out, and the centre too.", "Densities of states are of both spins, and are converged to about 5%, except beside narrow peaks and in dips. Those at the Fermi level are averaged over about 0.1 eV, so beside a steep edge they take in its tail."], "caution": "Some of these results are doubtful; see the notes after them.", "values": {"filled_shells": {"Ag 4d": {"electrons_per_atom": 9.9, "centre_eV": -5.56, "lower_mark_eV": -5.9, "upper_mark_eV": -5.0}, "Zn 3d": {"electrons_per_atom": 10.0, "centre_eV": -7.7, "lower_mark_eV": -7.8, "upper_mark_eV": -7.6}}, "states_at_the_fermi_level_per_eV_per_atom": 0.3, "mean_states_per_eV_per_atom_in_ranges_from_the_fermi_level": {"−1.5 to 0 eV": 0.3, "−0.3 to 0 eV": 0.31, "0 to 0.3 eV": 0.3, "0 to 1.5 eV": 0.31}, "shares_at_the_fermi_level_percent": {"Ag 4d": 2, "the rest": 98}, "states_at_the_fermi_level_per_eV_per_atom_of_its_element": {"Ag 4d": 0.027, "Zn 3d": 0.004}}, "structure": {"cell": {"a": 4.62, "b": 17.439, "c": 4.635}, "sites": [["Mg", "4c", 0, 0.0611, 0.25], ["Mg", "4c", 0, 0.2499, 0.25], ["Mg", "4c", 0, 0.4383, 0.25], ["Ag", "4c", 0, 0.8462, 0.25], ["Zn", "4c", 0, 0.6548, 0.25]], "relaxed_in": "r²SCAN", "starting_structure": "a calculated one from the Alexandria database"}, "ground_state": {"method": "r²SCAN", "program": "our DFT code", "energy_above_hull_meV_per_atom": 44, "magnetic_order": "none"}, "notes_on_the_results": {"notes": ["Within 1.5 eV of the Fermi level the density of states, per eV and atom and averaged over about 0.1 eV, is highest (0.37) at +1.45 eV. Within 1.5 eV of the Fermi level it is lowest (0.26) at +0.60 eV.", "The rest of the states lies in shells that aren't named, such as most elements' outer s, or in no orbital, as between the atoms. At the Fermi level it is so large that the named shells are a poor description. Most metals' empty p shells aren't projected on, so their neighbours' counts and shares take in part of that weight."]}, "run_times": {"this_property": ["Our DFT code, r²SCAN single point with density of states (10 atoms, 8×8×8 k-mesh, 3,150-point k-mesh for the density of states): 35 s on 16 vCPUs (AMD EPYC)."]}}